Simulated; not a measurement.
{"material": "amorphous SiO₂/largely crystalline HfO₂ with an oxide layer of 75% V and 25% Ca", "family": "dipole layers between amorphous silica and largely crystalline hafnia", "design": {"dopant": "Ca", "codopant": "V", "share": 75}, "added_cations_1e14_per_cm2": {"Ca": 1.81, "V": 5.44}, "method": "Learned potentials made this structure. NEP89 quenched the two films, and PET-MAD relaxed them, and then, with every mass set to 25 u, melted the middle of the stack at 5000 K, held it at 3200 K for 4.5 ps, cooled it to 1400 K in 9 ps and then to 100 K, and relaxed it. r²SCAN at 500 eV (PAW, Γ point, dipole correction) then relaxed it for up to 12 steps, towards 0.12 eV/Å. Atoms tagged 0 stayed where the potentials put them, and those tagged 2 moved as one body. The undoped stacks' and crystalline oxides' values were calculated beforehand in the DFT code, with the same PAW files. A threshold shift is the vacuum step of a blank, which is the same stack with a layer of HfO₂, less this stack's.", "check_against_measurements": "This method missed its check: for six elements, differences between mean shifts were 0.32 V off, where 0.25 was allowed and predicting no change gives 0.44. That supports a large change's direction, and not its size. The other quantities are unchecked. No measured shift was compared for Ca. No measured shift was compared for V.", "limits": "There is no silicon channel, gate metal or fixed charge, and the layer was put at the interface by hand. The potentials have no explicit long-range electrostatics. PET-MAD's energies favour large dipoles more than r²SCAN's do, so it probably exaggerates differences between layers. The slab's free faces can set its gap. The melt's height is fixed by an assumed volume for each oxide, which the added thickness mostly repeats.", "note": "This is one small glass. Its step scatters from glass to glass by 0.6 to 1.2 V, depending on the layer, so only the mean of many is a prediction. A state's shares are as the DFT code divides it among the atoms, and another division would give other shares.", "zero_of_the_shifts": "The blank only adds HfO₂ to HfO₂, which should shift nothing, yet its vacuum step lies 0.26 ± 0.05 V from that of the stack with no layer, for an unknown cause. So the zero of these shifts is unsure by about that much, and those from the blank were mostly more negative than the measured ones.", "threshold_shift_of_all_cells_V": {"mean": -0.392, "standard_error": 0.072, "cells": 125, "mean_from_the_stack_with_no_layer": -0.116}, "r2SCAN": {"vacuum_step_hafnia_less_silica_eV": -1.091, "slab_gap_eV": 2.111, "highest_filled_state_shares": {"Si": 0.0, "O": 0.95, "Hf": 0.05, "Ca": 0.0, "V": 0.0}, "lowest_empty_state_shares": {"Si": 0.0, "O": 0.24, "Hf": 0.01, "Ca": 0.0, "V": 0.74}, "threshold_shift_V": -0.762, "largest_force_left_eV_per_angstrom": 0.116, "dopants": {"Ca": {"effective_coordination_number": 4.11, "oxygen_bond_angstrom": 2.323, "share_of_its_oxygens_on_Si": 0.67, "share_of_its_oxygens_on_Hf": 0.33}, "V": {"effective_coordination_number": 4.01, "oxygen_bond_angstrom": 1.741, "share_of_its_oxygens_on_Si": 0.04, "share_of_its_oxygens_on_Hf": 0.8}}, "Si_O_Si_bridges": 46, "oxygens_on_one_Si": 4, "O_O_bonds": 0}, "structure_from_the_learned_potentials": {"cell_angstrom": [10.5, 10.5, 30.0], "elements": "Si Si Si O O O O O Si O O O O O O O O O Si O Si O O O Si O O O O O Si O Si O O Si Si O Si Si Si O O O Si O O O Si O O Si O Si Si O O O O O O O O Si O O O Si Si O Si Si Hf O O Hf Hf O Hf O O O O O O Hf O Hf O Hf Hf O O Hf Hf O O O O Hf O O Hf O O O O Hf Hf Hf O Hf O O O O O Hf O O O O O Hf O Hf Hf O Hf O O O Hf O Hf O O O O O Hf O O O O O Ca O O O O V O O O O O Ca O V V O O O V V O V O", "tags": "1010001100100101101101001010101101011000111101100110110100011001010110001221222122211212222212121222111211211122111121211121212211112222212111211111111111111111111111111", "positions_angstrom": [[6.015, 7.736, 11.547], [5.356, 6.507, 6.038], [5.488, 1.64, 9.354], [4.18, 5.397, 5.877], [1.628, 4.806, 5.805], [1.114, 8.47, 7.972], [4.882, 2.658, 10.43], [6.368, 2.6, 16.951], [8.049, 5.33, 6.249], [6.78, 2.412, 8.702], [9.136, 0.758, 12.746], [6.089, 2.103, 6.186], [2.906, 4.525, 8.101], [3.918, 2.428, 15.212], [0.042, 10.028, 6.173], [9.155, 3.338, 11.985], [5.462, 9.111, 12.265], [6.75, 5.894, 5.444], [3.07, 5.569, 9.324], [7.561, 7.544, 11.711], [1.043, 8.726, 6.379], [5.495, 7.875, 9.978], [2.514, 9.02, 5.82], [9.442, 9.755, 8.506], [0.266, 1.848, 9.658], [4.476, 9.098, 7.724], [3.215, 9.84, 11.169], [7.927, 3.803, 6.758], [1.178, 10.388, 12.774], [8.487, 1.21, 6.955], [9.941, 4.282, 10.951], [9.286, 1.436, 10.246], [0.017, 8.71, 9.129], [0.117, 5.35, 11.987], [3.513, 2.834, 6.164], [10.317, 0.132, 13.647], [8.604, 1.848, 11.685], [0.571, 7.324, 5.719], [4.574, 1.642, 6.537], [4.758, 7.742, 8.558], [5.482, 2.454, 11.937], [0.456, 3.412, 10.018], [5.577, 0.218, 10.158], [4.67, 1.145, 12.481], [0.358, 5.767, 6.158], [1.468, 1.119, 10.444], [0.643, 9.17, 10.543], [5.62, 6.753, 7.62], [9.351, 6.058, 8.684], [1.769, 5.813, 10.248], [8.98, 5.019, 9.866], [4.083, 9.208, 6.143], [4.266, 5.152, 10.332], [1.646, 5.986, 11.867], [9.804, 0.37, 7.377], [9.7, 7.389, 9.545], [4.896, 7.964, 5.418], [0.142, 5.61, 7.779], [4.504, 1.344, 8.142], [7.019, 1.991, 11.682], [1.522, 7.421, 12.514], [0.369, 1.413, 8.082], [4.37, 0.25, 5.719], [4.412, 5.174, 11.96], [9.456, 5.36, 5.423], [6.608, 5.219, 16.419], [3.315, 7.041, 8.724], [1.67, 10.242, 11.246], [4.739, 10.325, 11.515], [8.207, 6.273, 7.57], [3.06, 4.377, 6.478], [7.349, 2.369, 7.166], [4.807, 6.448, 16.799], [9.913, 5.187, 24.525], [6.417, 7.994, 24.581], [8.069, 10.182, 20.443], [1.167, 9.145, 24.15], [9.915, 10.437, 24.526], [8.164, 3.894, 24.154], [4.822, 1.268, 18.888], [1.165, 7.675, 22.759], [1.164, 5.151, 22.567], [2.914, 5.187, 24.521], [4.34, 8.14, 15.925], [6.266, 3.814, 20.141], [2.915, 1.312, 23.051], [4.457, 9.08, 18.861], [8.167, 9.144, 24.154], [6.412, 2.744, 24.582], [6.414, 1.308, 23.056], [1.164, 3.895, 24.149], [8.163, 2.424, 22.768], [8.487, 3.177, 19.056], [2.916, 6.561, 23.051], [8.152, 4.781, 20.459], [4.673, 10.4, 22.568], [8.539, 8.39, 19.557], [2.916, 7.997, 24.576], [4.67, 5.152, 22.569], [4.665, 3.895, 24.152], [7.689, 0.526, 18.747], [6.604, 7.547, 17.326], [0.728, 0.355, 16.648], [8.166, 7.674, 22.765], [2.442, 0.803, 17.711], [2.711, 6.339, 17.007], [8.164, 5.148, 22.571], [0.871, 5.736, 16.869], [6.532, 7.549, 19.28], [2.988, 2.148, 19.132], [4.668, 7.676, 22.763], [9.913, 1.309, 23.054], [9.954, 3.823, 20.844], [9.685, 1.107, 20.779], [4.946, 6.228, 18.832], [6.482, 6.264, 20.95], [8.164, 10.399, 22.572], [3.837, 9.73, 17.054], [6.414, 5.185, 24.528], [10.22, 1.374, 18.151], [0.695, 5.721, 18.892], [1.12, 3.004, 19.312], [1.163, 10.4, 22.567], [6.642, 2.183, 18.868], [9.918, 7.997, 24.577], [4.787, 10.384, 20.42], [4.669, 9.145, 24.152], [1.163, 2.424, 22.76], [1.329, 4.777, 20.522], [2.878, 5.162, 12.556], [6.454, 1.094, 20.913], [9.794, 6.39, 20.869], [6.416, 6.559, 23.055], [4.666, 2.426, 22.762], [9.914, 6.56, 23.053], [6.416, 10.435, 24.53], [2.916, 10.438, 24.52], [9.84, 9.101, 14.056], [2.913, 2.747, 24.575], [0.201, 1.052, 14.897], [4.632, 5.153, 20.487], [3.08, 0.98, 20.8], [9.915, 2.747, 24.579], [2.881, 6.188, 20.951], [1.578, 4.028, 15.911], [6.579, 1.861, 14.363], [9.617, 7.621, 12.183], [6.359, 9.052, 20.658], [0.68, 8.449, 19.568], [5.213, 3.904, 12.594], [9.714, 9.555, 16.631], [9.963, 2.312, 19.533], [4.194, 5.094, 15.344], [5.135, 6.564, 12.323], [9.252, 4.951, 16.584], [0.547, 7.022, 15.254], [9.901, 7.232, 17.459], [2.572, 7.837, 14.499], [7.959, 5.938, 18.8], [3.285, 3.827, 16.021], [5.6, 1.816, 15.616], [5.263, 0.2, 16.125], [3.658, 3.583, 17.674], [8.329, 7.251, 15.431], [7.981, 5.993, 16.897], [10.057, 7.377, 19.318], [3.191, 3.759, 20.395], [9.736, 8.132, 15.658], [2.051, 9.481, 16.023]]}, "structure_after_r2SCAN": {"cell_angstrom": [10.5, 10.5, 30.0], "elements": "Si Si Si O O O O O Si O O O O O O O O O Si O Si O O O Si O O O O O Si O Si O O Si Si O Si Si Si O O O Si O O O Si O O Si O Si Si O O O O O O O O Si O O O Si Si O Si Si Hf O O Hf Hf O Hf O O O O O O Hf O Hf O Hf Hf O O Hf Hf O O O O Hf O O Hf O O O O Hf Hf Hf O Hf O O O O O Hf O O O O O Hf O Hf Hf O Hf O O O Hf O Hf O O O O O Hf O O O O O Ca O O O O V O O O O O Ca O V V O O O V V O V O", "tags": "1010001100100101101101001010101101011000111101100110110100011001010110001221222122211212222212121222111211211122111121211121212211112222212111211111111111111111111111111", "positions_angstrom": [[6.028, 7.704, 11.53], [5.356, 6.507, 6.038], [5.492, 1.632, 9.358], [4.18, 5.397, 5.877], [1.628, 4.806, 5.805], [1.114, 8.47, 7.972], [4.891, 2.625, 10.456], [6.155, 2.824, 16.97], [8.049, 5.33, 6.249], [6.78, 2.412, 8.702], [9.162, 0.753, 12.671], [6.089, 2.103, 6.186], [2.906, 4.525, 8.101], [3.681, 2.744, 15.292], [0.042, 10.028, 6.173], [9.156, 3.349, 11.972], [5.485, 9.084, 12.242], [6.75, 5.894, 5.444], [3.049, 5.573, 9.324], [7.575, 7.506, 11.692], [1.043, 8.726, 6.379], [5.506, 7.868, 9.968], [2.514, 9.02, 5.82], [9.442, 9.755, 8.506], [0.272, 1.861, 9.653], [4.476, 9.098, 7.724], [3.224, 9.812, 11.141], [7.927, 3.803, 6.758], [1.217, 10.397, 12.784], [8.487, 1.21, 6.955], [9.947, 4.293, 10.944], [9.272, 1.475, 10.206], [0.017, 8.71, 9.129], [0.105, 5.365, 11.988], [3.513, 2.834, 6.164], [10.338, 0.209, 13.625], [8.6, 1.867, 11.653], [0.571, 7.324, 5.719], [4.574, 1.642, 6.537], [4.758, 7.742, 8.558], [5.471, 2.426, 11.982], [0.483, 3.421, 10.033], [5.599, 0.202, 10.147], [4.654, 1.096, 12.473], [0.358, 5.767, 6.158], [1.462, 1.117, 10.447], [0.646, 9.172, 10.544], [5.62, 6.753, 7.62], [9.351, 6.058, 8.684], [1.756, 5.862, 10.253], [8.98, 5.003, 9.849], [4.083, 9.208, 6.143], [4.236, 5.116, 10.319], [1.63, 6.007, 11.875], [9.804, 0.37, 7.377], [9.7, 7.389, 9.539], [4.896, 7.964, 5.418], [0.142, 5.61, 7.779], [4.504, 1.344, 8.142], [7.018, 1.983, 11.726], [1.482, 7.426, 12.558], [0.369, 1.413, 8.082], [4.37, 0.25, 5.719], [4.386, 5.158, 11.943], [9.456, 5.36, 5.423], [6.339, 5.498, 16.491], [3.315, 7.041, 8.724], [1.685, 10.236, 11.239], [4.752, 10.292, 11.493], [8.207, 6.273, 7.57], [3.06, 4.377, 6.478], [7.349, 2.369, 7.166], [4.54, 6.741, 16.904], [9.682, 5.409, 24.603], [6.186, 8.216, 24.659], [7.82, 10.454, 20.516], [0.936, 9.367, 24.228], [9.684, 10.659, 24.604], [7.933, 4.117, 24.232], [4.584, 1.534, 18.956], [0.934, 7.897, 22.837], [0.933, 5.373, 22.645], [2.683, 5.41, 24.599], [4.042, 8.41, 16.03], [6.029, 4.071, 20.174], [2.684, 1.534, 23.129], [4.051, 9.411, 18.932], [7.936, 9.366, 24.232], [6.181, 2.967, 24.66], [6.183, 1.53, 23.134], [0.934, 4.117, 24.227], [7.932, 2.646, 22.846], [8.252, 3.437, 19.121], [2.685, 6.783, 23.129], [7.927, 5.02, 20.534], [4.443, 10.623, 22.646], [8.364, 8.666, 19.661], [2.685, 8.22, 24.654], [4.44, 5.374, 22.647], [4.435, 4.117, 24.23], [7.462, 0.79, 18.812], [6.374, 7.832, 17.412], [0.478, 0.681, 16.652], [7.935, 7.896, 22.843], [2.195, 1.163, 17.689], [2.477, 6.547, 17.156], [7.933, 5.37, 22.649], [0.632, 5.983, 16.964], [6.387, 7.764, 19.37], [2.757, 2.405, 19.201], [4.437, 7.898, 22.841], [9.682, 1.531, 23.132], [9.721, 4.056, 20.917], [9.448, 1.35, 20.837], [4.725, 6.537, 18.94], [6.279, 6.49, 21.031], [7.934, 10.621, 22.65], [3.526, 10.03, 17.132], [6.184, 5.407, 24.606], [9.99, 1.663, 18.196], [0.424, 5.976, 18.998], [0.889, 3.26, 19.397], [0.933, 10.622, 22.645], [6.405, 2.435, 18.903], [9.687, 8.219, 24.655], [4.524, 10.632, 20.487], [4.438, 9.367, 24.23], [0.932, 2.646, 22.838], [1.109, 5.016, 20.608], [2.855, 5.165, 12.538], [6.214, 1.334, 20.982], [9.543, 6.631, 20.959], [6.186, 6.781, 23.133], [4.435, 2.648, 22.84], [9.684, 6.782, 23.131], [6.185, 10.657, 24.608], [2.686, 10.66, 24.598], [9.854, 9.221, 14.116], [2.682, 2.969, 24.653], [0.177, 1.242, 14.804], [4.409, 5.41, 20.563], [2.835, 1.245, 20.865], [9.685, 2.969, 24.657], [2.649, 6.426, 21.024], [1.338, 4.25, 16.071], [6.278, 2.108, 14.345], [9.598, 7.646, 12.303], [6.109, 9.296, 20.66], [0.514, 8.661, 19.783], [5.158, 3.887, 12.595], [9.413, 9.914, 16.596], [9.726, 2.569, 19.603], [3.934, 5.411, 15.419], [5.153, 6.526, 12.281], [9.006, 5.293, 16.673], [0.323, 7.188, 15.338], [9.776, 7.611, 17.551], [2.284, 8.078, 14.594], [7.767, 6.205, 18.861], [3.059, 4.129, 16.134], [5.343, 2.075, 15.641], [4.943, 0.477, 16.134], [3.495, 3.875, 17.765], [8.113, 7.571, 15.526], [7.699, 6.3, 16.945], [9.875, 7.635, 19.446], [2.976, 4.015, 20.446], [9.551, 8.388, 15.807], [1.707, 9.672, 16.198]]}, "run_times": ["melt and quench of 2 cells with the learned potential PET-MAD, 64 runs (169 atoms): 3,159 to 12,857 s each on 4 vCPUs (AMD EPYC, Intel Xeon).", "r²SCAN relaxation, 128 runs (169 atoms): 112 to 1,063 s each on 16 vCPUs (AMD EPYC, Intel Xeon).", "HSE06 single point, 4 runs (169 atoms): 953 to 1,256 s each on 16 vCPUs (AMD EPYC, Intel Xeon)."]}